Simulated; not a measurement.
{"formula": "KAl3Si3O10(OH)2", "space_group": "Cc", "property": "band gap", "method": {"name": "HSE06, without phonons or spin–orbit coupling, but for the values that name the coupling", "program": "dft"}, "notes": ["Coordinates of k are in the reciprocal axes of the conventional cell."], "structure": {"cell": {"a": 5.175, "b": 8.994, "c": 20.257, "beta": 96.06}, "sites": [["K", "4a", 0.0009, 0.096, -0.0022], ["Al", "4a", 0.033, 0.4238, 0.1099], ["Al", "4a", 0.2483, 0.4164, 0.7411], ["Al", "4a", 0.2502, 0.0806, 0.7409], ["H", "4a", 0.1026, 0.1335, 0.1653], ["H", "4a", 0.3617, 0.3442, 0.291], ["Si", "4a", 0.0471, 0.2479, 0.608], ["Si", "4a", 0.4446, 0.2585, 0.8774], ["Si", "4a", 0.4582, 0.071, 0.3776], ["O", "4a", 0.0353, 0.4461, 0.1956], ["O", "4a", 0.0395, 0.0613, 0.1948], ["O", "4a", 0.113, 0.4069, 0.5766], ["O", "4a", 0.1229, 0.2489, 0.6898], ["O", "4a", 0.2193, 0.1231, 0.5757], ["O", "4a", 0.2278, 0.1725, 0.4024], ["O", "4a", 0.2293, 0.3563, 0.9114], ["O", "4a", 0.239, 0.281, 0.0913], ["O", "4a", 0.3835, 0.2519, 0.798], ["O", "4a", 0.4387, 0.0934, 0.9102], ["O", "4a", 0.4549, 0.0623, 0.2987], ["O", "4a", 0.4571, 0.4366, 0.2934]], "relaxed_in": "r²SCAN", "starting_structure": "a calculated one from the Materials Project"}, "values": {"band_gap_eV": 6.7, "gap_type": "indirect", "valence_top_at": "zone-boundary point k = (0, 1, 0)", "conduction_bottom_at": "Γ", "least_direct_gap_eV": 6.74, "least_direct_gap_at": "Γ", "band_gap_with_spin_orbit_eV": 6.7}, "ground_state": {"method": "r²SCAN", "program": "dft", "energy_above_hull_meV_per_atom": 8, "band_gap_eV": 5.58, "magnetic_order": "none"}, "notes_on_the_results": {"notes": ["Spin–orbit coupling doesn't change the gap in r²SCAN on this structure, and so is taken not to change HSE06's."], "on_the_method": {"known_error": "In our tests on 19 crystals other than halides to which it gave over 6 eV, HSE06 missed the measured gap, mostly an edge of absorption, by 0.65 eV on average, and was usually too narrow."}}, "run_times": {"this_property": ["HSE06 single point with band energies (42 atoms, 15 k-points, bands at 5 k-points): 26 s on 16 vCPUs (AMD EPYC 9R45).", "r²SCAN+SOC single point with band energies (42 atoms, 24 k-points, with a search for the band edges over many further k-points): 2.3 min on 16 vCPUs (Intel Xeon).", "Together these used 44 vCPU-minutes.", "Of these, the runs added for a study of the band edges with spin–orbit coupling (methods run: r²SCAN+SOC) used 37 vCPU-minutes.", "A calculation may also rest on runs that weren't added for it."]}}